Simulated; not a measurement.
{"formula": "ZnCo2O4", "space_group": "Fd-3m", "property": "effective masses", "method": {"name": "r²SCAN+U without spin–orbit coupling or phonons, as the bare bands' conductivity masses, averaged over each edge's carriers at 300 K", "program": "The DFT code and BoltzTraP2 26.3.1"}, "notes": ["The distance to the next band is the least at one k-point, among the states within 0.1 eV of the edge.", "Coordinates of k are in the reciprocal axes of the conventional cell.", "The remaining notes are on the crystal's structure and ground state.", "In a compound of low-spin Fe, Co or Ni without moments, the gap in r²SCAN+U can be too wide as well as too narrow."], "caution": "Some of these results are doubtful; see the notes after them.", "structure": {"origin_choice": 2, "cell": {"a": 8.068}, "sites": [["Zn", "8a", 0.125, 0.125, 0.125], ["Co", "16d", 0.5, 0.5, 0.5], ["O", "32e", 0.2638, 0.2638, 0.2638]], "relaxed_in": "r²SCAN+U (U = 2.3 eV on Co)", "starting_structure": "a guess, made by putting other elements into another crystal's structure, and relaxing or resizing it with learned potentials"}, "values": {"electron_mass_mₑ": 0.96, "electron_density_of_states_mass_mₑ": 3.0, "effective_density_of_conduction_states_at_300_K_per_cm3": 1.3e+20, "conduction_bottom_at": "near k = (0.92, 0, 0)", "distance_to_the_next_conduction_band_eV": 0.0, "hole_mass_mₑ": 4.6, "hole_density_of_states_mass_mₑ": 17, "effective_density_of_valence_states_at_300_K_per_cm3": 1.8e+21, "valence_top_at": "near k = (0.7, 0.7, 0)", "distance_to_the_next_valence_band_eV": 0.0}, "ground_state": {"method": "r²SCAN+U", "program": "dft", "energy_above_hull_meV_per_atom": 0, "magnetic_order": "none"}, "notes_on_the_results": {"notes": ["The valence band comes within 0.02 eV of its top at a point near k = (0.72, 0.72, 0) too.", "The remaining notes are on the crystal's structure and ground state.", "The crystal's relaxation began in space group I4_1/amd with 14 atoms in the primitive cell, and ended within 0.03 Å of the higher symmetry of space group Fd-3m."], "on_the_method": {"known_error": "We have no test on bands as narrow as its holes', whose masses depend strongly on the functional and the U, and whose real carriers often hop as small polarons."}}, "run_times": {"this_property": ["r²SCAN+U single point with band energies, 2 runs (14 atoms, 7×7×7 k-mesh): 13 s (bands at 1 k-point) and 14 s (bands at 46 k-points) on 4 vCPUs (AMD EPYC).", "r²SCAN+U single point with band energies, 5 runs (14 atoms, 7×7×7 k-mesh): from 11 s (bands at 261 k-points) to 51 s (bands at 320 k-points) on 16 vCPUs, summing to 1.7 min.", "BoltzTraP2, band interpolation and Boltzmann transport (14 atoms, 10 bands, 710 irreducible k-points): 27 s on 4 vCPUs (AMD EPYC).", "Together these used 31 vCPU-minutes."]}}